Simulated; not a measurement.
{"formula": "Rb4OBr2", "space_group": "I4/mmm", "property": "orbital make-up of the electronic states", "method": {"name": "r²SCAN+rVV10, with Löwdin's projections of the states", "program": "our DFT code", "known_error": "In our tests on 61 crystals, our DFT code and VASP agreed within 0.05 eV on a centre and 1 point on a share nine times in ten, but another choice of orbitals often changes a share by 10 to 60% of itself, and typically moves a centre by 0.1 eV, or by 0.3 for an early metal's d and 0.7 for a metal's p."}, "notes": ["Our DFT code projects the states on free atoms' orbitals, made orthogonal by Löwdin's method, and our own script averages over energy, so counts and shares are approximate.", "A shell's centre is the mean energy of the middle 80% of its filled states, over all its element's atoms, and its marks are the means around their 10% and 90% points. Its count includes its share of the bonds, so a formally empty shell has one too.", "What a shell has below the lowest energy that is counted, as in the 2s bands of N, O and F, is left out, so its count can be short.", "Energies are from the valence-band top, and states are counted down to −12 eV, or −17 for Rb 4p. A shell may have gaps between its marks, so its centre is a mean and needn't be a level. Weight in a distant band can pull a mark far out, and the centre too.", "The shares of the highest filled and the lowest empty state are means over any states that are degenerate with them. Those within 0.3 eV can differ, since a flatter band nearby can outweigh that state.", "These states are calculated without spin–orbit coupling, which would split Br 4p and Rb 4p."], "caution": "Some of these results are doubtful; see the notes after them.", "structure": {"cell": {"a": 5.376, "c": 17.127}, "sites": [["Rb", "4c", 0, 0.5, 0], ["Rb", "4e", 0, 0, 0.1555], ["O", "2a", 0, 0, 0], ["Br", "4e", 0, 0, 0.3584]], "relaxed_in": "r²SCAN+rVV10", "starting_structure": "a measured one from the Crystallography Open Database"}, "values": {"filled_shells": {"Rb 4p": {"electrons_per_atom": 6.0, "centre_eV": -11.93, "lower_mark_eV": -12.5, "upper_mark_eV": -11.1}, "O 2p": {"electrons_per_atom": 5.4, "centre_eV": -0.64, "lower_mark_eV": -1.0, "upper_mark_eV": -0.1}, "Br 4p": {"electrons_per_atom": 5.7, "centre_eV": -4.16, "lower_mark_eV": -4.4, "upper_mark_eV": -4.0}}, "shares_within_0.3_eV_of_the_valence_band_top_percent": {"O 2p": 92, "the rest": 8}, "shares_within_0.3_eV_of_the_conduction_band_bottom_percent": {"Br 4p": 2, "O 2p": 1, "the rest": 97}, "shares_of_the_highest_filled_state_percent": {"O 2p": 93, "the rest": 7}, "shares_of_the_lowest_empty_state_percent": {"the rest": 100}}, "ground_state": {"method": "r²SCAN+rVV10", "program": "our DFT code", "energy_above_hull_meV_per_atom": 17, "magnetic_order": "none"}, "notes_on_the_results": {"notes": ["The highest energy at which Rb 4p holds most of the states is −10.82 eV, and the next band begins 6.35 eV above that.", "The rest of the states lies in shells that aren't named, such as most elements' outer s, or in no orbital, as between the atoms. At the conduction-band bottom it is so large that the named shells are a poor description. Most metals' empty p shells aren't projected on, so their neighbours' counts and shares take in part of that weight.", "The remaining notes are on the crystal's structure and ground state.", "At its size, the gap in r²SCAN+rVV10 is typically 20 to 40% too narrow, by our tests, and can be under half the real one."]}, "run_times": {"this_property": ["Our DFT code, r²SCAN+rVV10 single point with density of states (7 atoms, 6×6×6 k-mesh, 11×11×11 k-mesh for the density of states): 12 s on 16 vCPUs (AMD EPYC)."]}}